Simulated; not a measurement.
{"formula": "Sc2FeNiGa4", "space_group": "Amm2", "property": "magnetic moments under pressure", "method": {"name": "r²SCAN, from cells of slightly less and more volume with the shape and atoms relaxed, at 0 K", "program": "dft", "known_error": "In our tests of r²SCAN on three strongly magnetic metals, the net moment's fall with pressure was within 12% of the measured one in two of them, but three times too small in YFe₂, and in 29 crystals whose d ln m/d ln V was 1 or more, another meta-GGA found no magnetic order in half, and typically differed by a factor of two in the rest."}, "notes": ["The remaining notes are on the crystal's structure and ground state.", "r²SCAN puts the magnetic metals Cr, Fe and Co too low in energy beside many of their compounds, so one that has been made can seem unstable, most of all where that element is among its competing phases.", "r²SCAN can give a metal moments that are too large, or that the real one lacks, and can choose the wrong order."], "caution": "The crystal's structure or ground state is in some doubt; see the notes after the results.", "structure": {"cell": {"a": 6.418, "b": 4.03, "c": 9.706}, "sites": [["Sc", "2a", 0, 0, 0], ["Sc", "2b", 0.5, 0, 0.1545], ["Fe", "2a", 0, 0, 0.2877], ["Ni", "2b", 0.5, 0, 0.8727], ["Ga", "4c", 0.2039, 0, 0.7139], ["Ga", "4c", 0.3039, 0, 0.4453]], "relaxed_in": "r²SCAN", "starting_structure": "a calculated one from the Open Quantum Materials Database"}, "values": {"log_moment_slope_with_log_volume": null, "hydrostatic_bulk_modulus_GPa": null}, "ground_state": {"method": "r²SCAN", "program": "dft", "energy_above_hull_meV_per_atom": 82, "magnetic_order": "ferromagnetic", "kind_of_order_is_decided_in_this_method": false}, "notes_on_the_results": {"notes": ["Under pressure the cell has a strain that costs next to nothing, so no slope is given.", "The remaining notes are on the crystal's structure and ground state.", "The magnetic order is undecided, since the lowest states are too close to rank with confidence."]}, "run_times": {"this_property": ["r²SCAN relaxation in a fixed cell, 4 runs (8 atoms, 750 k-points, spin-polarised): from 60 s (3 steps) to 1.8 min (4 steps) on 16 vCPUs (Intel Xeon), summing to 5.5 min."]}}